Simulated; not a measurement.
{"subject": "Segregation of C as an interstitial to the metastable form of the coincidence interface of Al-terminated θ-CuAl2(001) with N-terminated WC-type TaN(0001)", "series": ["Guests as interstitials at the metastable form of the coincidence interface of Al-terminated θ-CuAl2(001) with N-terminated WC-type TaN(0001), in which the guest changes", "C as an interstitial at the interfaces of CuAl2 (θ phase), in which the other material or the faces that meet changes"], "method": "Plane-wave PAW r²SCAN, at a cutoff of 510 eV, with no spin–orbit coupling, zero-point energy or entropy. The periodic cell has 210 sites and one guest for every 1.08 nm² of the interface, 8.5 Å from its images. Its size is fixed, and its second interface, whose atoms are held, is 13.9 Å away across the CuAl2. The learned potential PET-MAD proposed forms at the interface from 66 starts. r²SCAN relaxed 6 of those forms, mostly the likeliest to be lowest. The perfect crystal, in a cell of 96 sites, was searched likewise. Throughout, the perfect crystal included, the guest is an added atom. It may prefer another sort of site, which isn't compared here. A guest beside a vacancy wasn't tried, and a large one may lie lower there. Nor was it tried on the sites of the TaN or inside that, where it may lie lower. Relaxations ran to 0.015 eV/Å, looser than the program's default, on 4 k-points with a Gaussian smearing of 0.25 eV. Each energy is a single point on 24 k-points, at a smearing of 0.15 eV, with a search for lower electronic states, extrapolated to no smearing. In those the program solves a few k-points and interpolates to the rest, which isn't its default, and the search's trials take a coarser mesh. The other cells' meshes are about as dense. The other methods are such single points on r²SCAN's lowest structures, scaled to their own volume of CuAl2: PBEsol (480 eV, lengths × 1.0011) and RPBE (480 eV, lengths × 1.0199). Neighbours are an element's atoms up to 1.25 times as far as its nearest. A Bader charge is left out where the program warned that the basins are ill-defined. A segregation energy is a form's energy less that of the guest's lowest form in the perfect crystal, so a negative one means that the interface binds it. Whether the guest would dissolve or precipitate isn't tested.", "known_errors": "In our tests on 6 cases at interfaces, twice the area moved the lowest segregation energy by 0.04 eV on average (8% of the mean size, and at most 0.11 eV), and the change in the work of separation by 0.07 eV on average (8% of the mean size, and at most 0.18 eV). Harder searches on other potentials found a form over 0.05 eV lower, in the bulk or at the interface, in none of 20 random cases, and on the faces in 4 of 20. None of those tests had a compound wire or SiO2. An added guest in a conducting compound has many forms. ", "lab_check": "Too few measurements could be compared to pass or fail our segregation energies at interfaces. Against the only one, a loosely measured enthalpy at Al's interface with Al₂O₃, r²SCAN bound the guest too weakly, by 57% of the measured size.", "clean_interface": {"method": "r²SCAN", "surface_cells_of_wire_and_partner": [3, 15], "angle_between_their_shortest_lattice_vectors_deg": 15.0, "wire_strain_percent": 0, "partner_principal_strains_percent": [0.1, -3.7], "wire_thickness_A": 13.9, "partner_thickness_A": 9.8, "wire_atoms_in_a_full_layer": 18, "wire_atoms_added_at_the_interface": 15, "wires_outer_layers": [{"atoms": 14, "spacing_from_the_partners_first_layer_A": 1.09}], "pairs_across_the_interface": {"Al-N": {"shortest_A": 1.87, "within_2.3_A": {"pairs_per_nm2": 38.9, "mean_A": 1.99}}, "Al-Ta": {"shortest_A": 2.94, "within_3.49_A": {"pairs_per_nm2": 38.9, "mean_A": 3.05}}, "Cu-N": {"shortest_A": 3.08}, "Cu-Ta": {"shortest_A": 4.49}}, "work_of_separation_J_m2": 5.51, "parted_face": "The faces keep the interface's own arrangement or number of atoms, so they aren't both perfect.", "work_of_adhesion_against_a_perfect_face_J_m2": 4.86, "work_of_parting_one_layer_within_the_wire_J_m2": 2.47, "found_by": "learned potentials' searches over translations and the number of the wire's formula units, with the lowest forms relaxed in r²SCAN. The orientation and termination were chosen, and the interface was kept sharp.", "antisites": "The clean interface already has Cu on or near sites of the crystal's Al (2.6 to 3.1 Å from the plane) and Al on a site of the crystal's Cu (3.6 Å from the plane). Sites here are named by their atoms in the clean cell. So a guest or vacancy in such an atom's place is really on the other sublattice, and its binding includes that antisite's removal, while the other element in its place restores the crystal's order."}, "doubts": ["Some of these results are doubtful; see the notes after them."], "in_the_perfect_crystal": [{"form": "interstitial", "r²SCAN": {"nearest_site_of_the_clean_cell_A": 1.79, "guest_to_neighbours_A": {"Al": [1.95, 1.95, 1.96, 1.96]}, "guest_Voronoi_volume_A3": 10.8, "largest_move_of_the_host_A": 0.16, "guest_Bader_charge_e": -2.75}}], "at_the_interface": [{"form": "interstitial, 4.0 Å from the plane", "such_places_per_nm2": 0.93, "r²SCAN": {"nearest_site_of_the_clean_cell_A": 1.79, "guest_to_neighbours_A": {"Al": [1.98, 2.06, 2.09, 2.11, 2.12, 2.15]}, "guest_Voronoi_volume_A3": 9.1, "largest_move_of_the_host_A": 0.23, "guest_Bader_charge_e": -3.43, "segregation_energy_eV": -0.43}}, {"form": "interstitial, 2.1 Å from the plane", "such_places_per_nm2": 0.93, "r²SCAN": {"nearest_site_of_the_clean_cell_A": 1.28, "guest_to_neighbours_A": {"Al": [1.95, 2.03, 2.05, 2.07, 2.13]}, "guest_Voronoi_volume_A3": 10.2, "largest_move_of_the_host_A": 0.7, "segregation_energy_eV": -0.42}}, {"form": "interstitial, 1.8 Å from the plane", "such_places_per_nm2": 0.93, "r²SCAN": {"nearest_site_of_the_clean_cell_A": 1.64, "guest_to_neighbours_A": {"Al": [1.92, 2.0, 2.03, 2.17], "Cu": [2.01, 2.08]}, "guest_Voronoi_volume_A3": 8.7, "largest_move_of_the_host_A": 0.32, "segregation_energy_eV": -0.25}}, {"form": "interstitial, 2.0 Å from the plane", "such_places_per_nm2": 0.93, "r²SCAN": {"nearest_site_of_the_clean_cell_A": 1.21, "guest_to_neighbours_A": {"Al": [1.95, 2.13, 2.13, 2.41], "Cu": [1.99, 2.12]}, "guest_Voronoi_volume_A3": 9.7, "largest_move_of_the_host_A": 0.81, "segregation_energy_eV": -0.15}}, {"form": "interstitial, 2.0 Å from the plane", "such_places_per_nm2": 0.93, "r²SCAN": {"nearest_site_of_the_clean_cell_A": 1.25, "guest_to_neighbours_A": {"Al": [1.93, 2.01, 2.03, 2.03], "Cu": [2.15]}, "guest_Voronoi_volume_A3": 10.0, "largest_move_of_the_host_A": 0.7, "segregation_energy_eV": -0.14}}, {"form": "interstitial, 1.8 Å from the plane", "such_places_per_nm2": 0.93, "r²SCAN": {"nearest_site_of_the_clean_cell_A": 1.19, "guest_to_neighbours_A": {"Al": [1.91, 1.94, 1.99, 2.05, 2.12]}, "guest_Voronoi_volume_A3": 9.7, "largest_move_of_the_host_A": 0.75, "guest_Bader_charge_e": -3.17, "segregation_energy_eV": -0.04}}], "lowest_form": {"segregation_energy_eV": {"r²SCAN": -0.43, "PBEsol": -0.54, "RPBE": -0.38}, "agreement": "The methods agree on the sign. In r²SCAN, PBEsol and RPBE the interface binds the guest. They span 0.16 eV, or 30% of the largest."}, "cohesion": {"method": "The cell is parted between its two materials by 13 Å of vacuum, with a dipole correction, and relaxed. The change in the work of separation is the guest's energy on the faces less that in its lowest form at the interface (Rice and Wang's measure), so a positive one strengthens it and a negative one embrittles it. This is ideal brittle parting, with no plasticity, and it matters only as far as the guest gathers there. r²SCAN relaxed 8 of the potential's forms on the faces. The two materials stay joined at the cell's second interface.", "lab_check": "This sort missed its lab check, of the sign of a guest's effect on adhesion. With the guest in the lowest form that counted on either face, r²SCAN (in some cases r²SCAN+rVV10) had the right sign in 12 of 13 cases where it lowers a measured adhesion, and in 6 of 11 where it raises one (3 of 11 before we found values on oxides' faces unsound, and stopped counting them). With the guest kept on the wire's face those were 9 of 13 and 9 of 11. Most of the measurements are loose, and a bare face can be far more reactive than a real one.", "doubts": ["Some of these results are doubtful; see the notes after them."], "with_the_guest_on_the_face_of_the_wire": {"form": "added, in the outermost plane of the face of CuAl2", "r²SCAN": {"guest_to_neighbours_A": {"Al": [1.99, 1.99, 2.01, 2.03], "Cu": [2.31]}, "largest_move_of_the_host_A": 0.55, "guest_Bader_charge_e": -2.91, "change_in_work_function_eV": -0.14}, "change_in_work_of_separation_eV_per_guest": {"r²SCAN": -0.23, "PBEsol": -0.13, "RPBE": -0.15}, "at_this_coverage": {"r²SCAN": {"J_m2": -0.03, "percent_of_the_clean_work": -0.6}}}, "with_the_guest_on_the_face_of_the_other_material": {"form": "added, 0.4 Å beyond the outermost plane of the face of TaN", "r²SCAN": {"guest_to_neighbours_A": {"N": [1.39, 1.39, 1.39]}, "largest_move_of_the_host_A": 1.5, "guest_Bader_charge_e": 1.2, "change_in_work_function_eV": -0.2, "segregation_energy_eV": -0.29}, "change_in_work_of_separation_eV_per_guest": {"r²SCAN": 0.14, "PBEsol": -0.09, "RPBE": 0.38}, "at_this_coverage": {"r²SCAN": {"J_m2": 0.02, "percent_of_the_clean_work": 0.4}}, "agreement": "The methods disagree on the sign. In PBEsol it lowers the work of this parting, which may not be the easiest. In r²SCAN and RPBE it raises the work of this parting, which may not be the easiest. They span 0.47 eV, or 124% of the largest."}, "notes_on_the_results": {"doubts": ["Relaxed again without the guest, the host of the form on the CuAl2 ends in another form, 0.80 eV below the clean parted cell in r²SCAN. The guest's energies there count from that host. If it takes that form only once the guest has gone, they're too high by as much.", "A form on the faces that relaxed about 0.4 eV lower isn't counted, since in it the host slid or rebuilt.", "The host's moves on the faces count from a stored cell, which moves by up to 1.5 Å with no guest.", "The clean CuAl2 parts more easily within itself, so this isn't where the joint would break, and its own atoms may also gain by staying on the other face.", "So its faces are metastable, and the value of a guest that disturbs them is unsure by up to about 1.8 eV."]}}, "structure": {"about": "The lowest form at the interface, relaxed in r²SCAN, in Å, from the guest outwards. The interface is normal to z.", "cell": [[6.001, 6.001, 0.0], [-12.001, 6.001, 0.0], [1.547, -1.258, 23.651]], "atoms": "C 0.00 0.00 0.00; Al 1.06 -1.18 1.18; Al -1.19 1.12 -1.26; Al 1.73 0.36 -1.13; Al -1.72 -0.30 1.18; Al 0.26 1.75 1.16; Al -0.49 -1.86 -0.97; Cu -2.22 -0.88 -2.38; Cu 0.77 2.18 -2.48; Al -0.09 0.09 3.41; Cu -1.11 -2.96 1.37; Cu -2.35 2.33 1.08; Al 3.09 1.23 1.19; Al -0.18 0.21 -3.64; Cu 3.64 -0.83 0.09; Cu 0.84 -3.74 0.14; Al -0.18 3.99 -1.06; Al 2.80 -2.84 -1.15; Cu 2.82 -2.76 1.37; Al -4.06 -0.02 -1.01; Al 2.78 3.02 -1.26; Al 1.74 -1.79 -3.50; Al 2.72 -0.75 3.34; Al 0.73 -2.72 3.35; Al 1.90 2.05 3.41; Al -2.06 -1.94 3.40; Cu 3.70 -0.81 -2.34; Cu -4.21 0.23 1.48; Cu 0.80 -3.81 -2.29; Cu -0.30 4.27 1.45; Al -3.08 3.10 -1.19; Al -3.79 -2.20 1.20; Al -0.95 2.91 3.40; Al -2.91 0.93 3.42; Al 2.66 1.05 -3.71; Al -1.30 -3.01 -3.36; N 1.53 0.45 4.49; N -0.46 -1.54 4.49; N -1.28 1.27 4.47; Al -3.18 1.16 -3.49; Al -1.25 3.14 -3.55; Al 4.76 1.20 -1.08; Cu -2.20 -0.75 -4.78; Al -5.06 2.12 0.36; Cu -2.15 5.08 0.13; Cu 0.72 2.36 -4.98; N 2.34 -2.35 4.47; N 0.74 3.24 4.49; N -3.24 -0.77 4.49; Al -0.08 -1.79 -5.48; Al -4.33 -1.70 -3.46; Cu 5.24 -2.41 1.33; Al 5.79 0.13 1.22; Al 2.57 -5.19 1.25; Al 4.72 1.29 3.38; Cu -5.20 2.09 -2.18; Cu -2.23 5.14 -2.32; Al -4.87 -1.14 3.44; Al 5.72 -1.81 -1.09; Ta 1.13 -1.14 5.94; Cu 0.85 -3.93 -4.68; Cu 3.81 -1.04 -4.75; Al 3.68 -3.66 3.37; Ta 0.33 1.66 5.95; Ta -1.67 -0.34 5.95; N 4.31 -0.35 4.45; N 0.34 -4.32 4.45; N 3.53 2.45 4.49; Cu -4.39 4.40 0.80; Al -1.09 1.00 -6.23; N -2.01 4.08 4.54; N -4.08 2.00 4.54; Al 4.75 -2.95 -3.37; Al 2.83 -4.82 -3.45; Al -5.57 1.62 3.38; Al 5.85 0.03 -3.36; Al 5.60 -1.53 3.48; Ta 3.13 0.85 5.94; Ta -0.86 -3.14 5.95; Al -2.92 -2.92 -5.48; Al -4.30 4.16 -3.37; Ta -2.49 2.48 5.92; Al -6.22 0.12 -3.34; Al -3.16 3.10 -5.54; Cu -6.95 0.93 1.46; Al 1.61 1.15 -6.88; Al 2.64 -2.71 -6.21; Cu -5.23 1.99 -4.72; Ta -3.66 -2.35 5.96; Ta 3.93 -1.95 5.94; Ta 1.94 -3.94 5.94; Cu -2.22 5.23 -4.74; Al 4.79 1.07 -5.57; Al -7.30 1.15 -1.03; Ta -0.46 4.45 5.97; Ta -4.46 0.45 5.97; Cu -1.74 -1.29 -7.22; N 3.16 -5.16 4.50; N 5.16 -3.17 4.49; N 1.53 0.46 7.38; N -6.05 0.04 4.53; Al -3.77 0.29 -6.54; N -0.47 -1.54 7.38; N -1.28 1.27 7.38; Cu 0.92 -1.13 -7.55; Al 7.71 0.09 -1.16; Cu 3.43 -0.51 -7.17; Cu 0.55 -3.68 -7.14; N 2.33 -2.34 7.38; N 0.73 3.26 7.39; N -3.26 -0.74 7.39; Cu -0.33 2.96 -7.60; Al 7.52 0.39 3.51; Al -7.63 -0.43 3.39; Al -5.95 -1.27 -5.79; Ta 5.92 0.07 5.96; Al 6.00 -1.81 -5.60; Cu -2.71 2.29 -7.66; N 7.08 -1.09 4.56; N 3.53 2.46 7.38; N 4.33 -0.35 7.38; N 0.33 -4.33 7.38; N -2.07 4.06 7.39; N -4.07 2.06 7.39; Cu -4.09 -2.16 -7.49; Ta 1.13 -1.15 8.84; Ta 4.74 -4.75 5.97; Ta 0.33 1.66 8.84; Ta -1.67 -0.34 8.85; Cu -2.06 5.05 -7.21; Al 4.05 2.25 -7.82; Cu -5.51 2.04 -7.26; Ta 6.75 -2.74 5.93; Ta 3.13 0.85 8.82; Ta -0.87 -3.14 8.84; Al -7.39 1.33 -5.80; Ta -2.47 2.46 8.85; N 5.14 -3.14 7.39; N 3.13 -5.15 7.39; N -6.07 0.06 7.41; Cu -4.41 4.20 -7.52; Al -0.89 -1.52 -9.52; Al 5.83 -0.10 -7.74; Al -1.51 1.33 -9.51; Al 1.57 2.14 -9.42; Ta -3.67 -2.34 8.83; Ta 1.94 -3.95 8.84; Ta 3.94 -1.95 8.84; Ta -0.47 4.46 8.86; Ta -4.47 0.46 8.86; Al 1.94 -2.34 -9.47; Al 8.01 0.40 -6.15; Al 3.86 -0.07 -9.54; N 7.13 -1.14 7.38; N 1.52 0.46 10.25; N -0.47 -1.54 10.27; N -1.27 1.26 10.27; Ta 8.74 -0.76 5.93; N 0.77 -1.16 -10.51; Al -2.36 4.20 -9.49; Ta 5.94 0.06 8.84; N -1.94 -0.25 -10.49; Al -4.46 2.04 -9.50; N 0.00 1.72 -10.56; Al 5.22 -2.41 -9.09; N 2.33 -2.34 10.26; N 0.72 3.26 10.26; Al -5.22 -1.11 -9.38; N -3.26 -0.73 10.27; N 2.71 0.98 -10.55; N -1.23 -3.01 -10.60; N 3.60 -1.85 -10.32; N 3.53 2.47 10.24; Ta 4.74 -4.74 8.87; N 4.33 -0.34 10.26; N 0.32 -4.33 10.26; N -2.80 2.52 -10.48; Cu 5.96 1.70 -9.37; N -4.07 2.07 10.29; N -2.08 4.07 10.30; N 1.60 -3.83 -10.54; N 1.89 3.72 -10.58; Ta 6.73 -2.74 8.85; Al -7.42 0.98 -8.70; N -0.80 4.53 -10.53; N -4.81 0.47 -10.49; Ta 1.17 -1.15 11.73; Ta 0.34 1.66 11.73; Ta -1.65 -0.36 11.75; N 5.47 0.15 -10.57; N 5.13 -3.13 10.29; Cu 8.10 0.23 -8.75; N 3.14 -5.16 10.30; N -6.07 0.07 10.29; Ta 3.11 0.87 11.67; Ta -0.91 -3.12 11.77; Ta -2.48 2.47 11.75; N -3.56 5.29 -10.54; N -5.59 3.27 -10.52; Ta 8.73 -0.74 8.86; Ta -3.68 -2.33 11.69; Ta 1.93 -3.96 11.72; Ta 3.90 -1.93 11.75; N 7.13 -1.14 10.30; Ta -0.46 4.48 11.77; Ta -4.48 0.44 11.77; N -7.60 1.33 -10.54; Ta 5.90 0.11 11.73; Ta 4.75 -4.75 11.80; Ta 6.74 -2.74 11.77; Ta 8.73 -0.75 11.82"}, "notes_on_the_results": {"doubts": ["The clean interface is only metastable. "]}, "run_times": ["relaxations with the learned potential PET-MAD, which propose the guest's sites, 4 runs (96 to 210 atoms): 206 to 1,022 s each on 16 vCPUs (AMD EPYC, Intel Xeon).", "r²SCAN relaxation, 4 runs (96 to 97 atoms): 94 to 401 s each on 8 vCPUs (AMD EPYC).", "r²SCAN single point, with a search for lower electronic states, in the DFT code, 2 runs (96 to 97 atoms): 359 to 502 s each on 8 vCPUs (AMD EPYC).", "PBEsol stresses of the perfect crystal, for its lattice, in the DFT code (6 atoms): 51 s on 16 vCPUs (AMD EPYC).", "PBEsol single point, with a search for lower electronic states, in the DFT code, 2 runs (96 to 97 atoms): 132 to 186 s each on 8 vCPUs (AMD EPYC, Intel Xeon).", "RPBE stresses of the perfect crystal, for its lattice, in the DFT code (6 atoms): 49 s on 16 vCPUs (AMD EPYC).", "RPBE single point, with a search for lower electronic states, in the DFT code, 2 runs (96 to 97 atoms): 235 to 347 s each on 8 vCPUs (AMD EPYC, Intel Xeon).", "r²SCAN relaxation, 14 runs (210 to 211 atoms): 400 to 4,092 s each on 16 vCPUs (AMD EPYC, Intel Xeon, Intel Xeon Platinum 8375C, Intel Xeon Platinum 8488C).", "r²SCAN relaxation, 13 runs (210 to 211 atoms): 17 to 28 s each on one H100.", "r²SCAN single point, with a search for lower electronic states, in the DFT code (210 atoms): 1,476 s on 16 vCPUs (AMD EPYC).", "r²SCAN single point, with a search for lower electronic states, in the DFT code, 5 runs (210 to 211 atoms): 58 to 154 s each on one H100.", "r²SCAN single point, with a search for lower electronic states, in the DFT code, 3 runs (210 to 211 atoms): 55 to 153 s each on one H200.", "PBEsol single point, with a search for lower electronic states, in the DFT code, 3 runs (210 to 211 atoms): 37 to 62 s each on one H200.", "RPBE single point, with a search for lower electronic states, in the DFT code, 3 runs (210 to 211 atoms): 31 to 64 s each on one H200.", "r²SCAN relaxation (210 atoms): 38 s on one H200.", "r²SCAN single point, with a search for lower electronic states, in the DFT code, 3 runs (211 atoms): 1,742 to 6,808 s each on 32 vCPUs (AMD EPYC, Intel Xeon).", "PBEsol single point, with a search for lower electronic states, in the DFT code, 3 runs (210 to 211 atoms): 65 to 73 s each on one H100.", "RPBE single point, with a search for lower electronic states, in the DFT code, 3 runs (210 to 211 atoms): 75 to 77 s each on one H100."]}